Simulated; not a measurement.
{"formula": "ScNi4B", "space_group": "P6/mmm", "property": "plasma frequency and Fermi velocity", "method": {"name": "r²SCAN", "program": "The DFT code and BoltzTraP2 26.3.1", "known_error": "In our tests on 28 metals, its plasma frequencies missed the measured ones by 13% in the median and were mostly too high, most of all in the magnets Fe and FeSn, at 1.7 and 2.6 times the measured."}, "notes": ["BoltzTraP2 interpolated the bands from 320 irreducible k-points. The sums over the Fermi surface are at 300 K, without spin–orbit coupling. The plasma frequency is Drude's, unscreened. All electrons are taken to have one mean free path λ, which isn't calculated. Correlations that make electrons heavier are left out."], "values": {"plasma_frequency_eV": 3.79, "rms_fermi_velocity_1e5_m_per_s": 3.91, "resistivity_times_mean_free_path_1e-16_ohm_m2": 14.2, "lowest_plasma_frequency_eV": 2.87, "highest_plasma_frequency_eV": 5.15, "resistivity_times_mean_free_path_along_best_axis_1e-16_ohm_m2": 8.2, "resistivity_times_mean_free_path_along_worst_axis_1e-16_ohm_m2": 22.5}, "structure": {"cell": {"a": 4.813, "c": 6.838}, "sites": [["Sc", "1a", 0, 0, 0], ["Sc", "1b", 0, 0, 0.5], ["Ni", "2c", "1/3", "2/3", 0], ["Ni", "6i", 0.5, 0, 0.2907], ["B", "2d", "1/3", "2/3", 0.5]], "relaxed_in": "r²SCAN", "starting_structure": "a calculated one from the Alexandria database"}, "ground_state": {"method": "r²SCAN", "program": "dft", "energy_above_hull_meV_per_atom": 18, "magnetic_order": "none"}, "notes_on_the_results": {"notes": ["The plasma frequency is 2.87 eV in the ab plane and 5.15 along c, with a root mean square of 3.79. On their own k-mesh, these sums have 0.41 states per eV and atom at the Fermi level.", "The resistivity times λ is 22.5 × 10⁻¹⁶ Ω m² in the ab plane and 8.20 along c, with a harmonic mean of 14.2."]}, "run_times": {"this_property": ["r²SCAN single point with band energies (12 atoms, 384 k-points, bands at 56 k-points): 15 s on 4 vCPUs (AMD EPYC).", "r²SCAN single point with band energies, 4 runs (12 atoms, 384 k-points): from 10 s (bands at 144 k-points) to 20 s (bands at 320 k-points) on 16 vCPUs (AMD EPYC), summing to 60 s.", "BoltzTraP2, band interpolation and Boltzmann transport, 3 runs (12 atoms, 10 bands): from 7 s (56 irreducible k-points) to 8 s (320 irreducible k-points) on 4 vCPUs (AMD EPYC), summing to 23 s.", "Together these used 19 vCPU-minutes."]}}